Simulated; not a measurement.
{"formula": "Cu3Ga3SiSe8", "space_group": "P-4", "property": "point defect", "of": {"defect": "Sn on Ga's site", "site": ["Ga", "2g", 0, 0.5, 0.7418]}, "method": {"name": "DD-RSH-CAM supercell at one k-point, with the atoms held where r²SCAN left them after a search in PBEsol, and corrected for its size", "program": "VASP 6.6.1, with our DFT code for the band gap and the permittivities, and pydefect 0.10.1 for the correction", "known_error": "Seventeen donors' levels were 0.19 eV from measured ones on average, but the six deeper than 0.1 eV were 0.4 off and the worst 1.7."}, "notes": ["Charges from +1 to −1 were calculated, in a supercell of 60 atoms whose images lie 11.2 Å apart. There, at one mean-value k-point, away from Γ, VASP relaxed twelve defect structures with PBEsol, and then, with r²SCAN, the best at each charge that the defect held. A relaxation stops, often at its first step in the second functional, once it is predicted to gain under 4 meV more in the first or 8 meV in the second, and that gain is counted. One that runs out of steps may have up to 50 meV left. The size correction (after Kumagai and Oba) uses a static permittivity of 10.4 to 11.1 by axis. Of two sites it is on the one that is lowest at a charge of +1, by 0.04 eV in PBEsol. Its other charges were started only there, and on another site its levels may differ.", "Only the nearest neighbours are listed, so longer bonds may be left out.", "The remaining notes are on the crystal's structure and ground state.", "r²SCAN puts Cu's and Ag's filled d levels too high, so such a compound's gap is typically 0.6 to 1.1 eV too narrow, and can close."], "caution": "Some of these results are doubtful; see the notes after them.", "structure": {"cell": {"a": 5.612, "c": 10.688}, "sites": [["Cu", "1a", 0, 0, 0], ["Cu", "2g", 0, 0.5, 0.2611], ["Ga", "1c", 0.5, 0.5, 0], ["Ga", "2g", 0, 0.5, 0.7418], ["Si", "1b", 0, 0, 0.5], ["Se", "4h", 0.2479, 0.2488, 0.3895], ["Se", "4h", 0.247, 0.7483, 0.1297]], "relaxed_in": "r²SCAN", "starting_structure": "a calculated one from the Materials Project"}, "values": {"host_band_gap_eV": 2.53, "stable_charges": [1, 0, -1], "transition_levels": [{"charges": "+1/0", "above_valence_band_eV": 1.77, "below_conduction_band_eV": 0.76}, {"charges": "0/-1", "above_valence_band_eV": 1.99, "below_conduction_band_eV": 0.54}]}, "ground_state": {"method": "r²SCAN", "program": "our DFT code", "energy_above_hull_meV_per_atom": 6, "magnetic_order": "none"}, "notes_on_the_results": {"notes": ["VASP then ran DD-RSH-CAM on three of the defect's structures and on the perfect cell, with the atoms held. Those are the states that were stable in r²SCAN or might become so, and the hybrid hasn't tested any other charge. The valence-band top is the perfect cell's highest level, moved by r²SCAN's step from its k-point to the true top, and the gap of 2.5 eV is DD-RSH-CAM's by our DFT code. DD-RSH-CAM's share of exact exchange falls from 100% at short range to 12% at long range, which is the inverse of the crystal's electronic permittivity, and is half way between at 0.4 Å. In our tests DD-RSH-CAM gives Cu₂O its measured gap, but makes those of CuCl, CuBr and CuI 0.5 to 0.8 eV too wide.", "As the Fermi level rises through the gap, the defect's charge goes from +1 to 0, then −1. (+1/0) lies 1.77 eV above the valence-band top and 0.76 eV below the conduction-band bottom. (0/−1) lies 1.99 eV above the valence-band top and 0.54 eV below the conduction-band bottom.", "Counting from the valence-band top, the study from r²SCAN's energies, in HSE06's gap of 2.0 eV, has (+1/0) at 1.33 eV; (0/−1) at 1.63 eV. That puts (+1/0) 0.65 eV and (0/−1) 0.35 eV below HSE06's conduction-band bottom.", "At a charge of +1, it has 4 Se at 2.58 Å, where Ga had 4 Se at 2.43 Å. At a charge of 0, with one unpaired electron and 86% of the atoms' spin on one Sn and four Se, it has 4 Se at 2.68 Å, where Ga had 4 Se at 2.43 Å. At a charge of −1, it has 4 Se at 2.76 to 2.87 Å and 1 Cu at 3.35 Å, where Ga had 4 Se at 2.43 Å, and lies 0.7 Å off the site.", "The charge 0 is stable by only 0.11 eV, which is within this method's error, so it may not be stable at all."]}, "run_times": {"this_property": ["Our DFT code, r²SCAN DFPT permittivity and Born charges with their ground state (15 atoms, 64 k-points, 216-point k-mesh for the density and further k-points of its own for the field's response): 4.2 min on 16 vCPUs (Intel Xeon).", "Our DFT code, RPA@r²SCAN dielectric matrix at one q-point with its ground state (15 atoms, 2 k-points, 1,404 empty bands, 150 eV screening cutoff): 49 s on 16 vCPUs (Intel Xeon).", "Our DFT code, DD-RSH-CAM single point (15 atoms, 75 k-points): 5.5 min on 16 vCPUs (Intel Xeon).", "Our DFT code, DD-RSH-CAM's screened stand-in single point with band energies (15 atoms, 75 k-points, bands at 2 k-points): 6.0 min on 16 vCPUs (Intel Xeon).", "Our DFT code, r²SCAN single point (15 atoms, 36 k-points): 15 s on 4 vCPUs (Intel Xeon).", "Our DFT code, HSE06 single point with band energies (15 atoms, 75 k-points, bands at 2 k-points): 3.5 min on 16 vCPUs (AMD EPYC).", "Our DFT code, r²SCAN single point with band energies (15 atoms, 75 k-points, bands at 4 k-points): 22 s on 4 vCPUs (Intel Xeon).", "Our DFT code, r²SCAN DFPT Γ-point phonons, permittivity and Born charges with their ground state (15 atoms, 64 k-points, 216-point k-mesh for the density and further k-points of its own for the field's response): 3.0 min on 16 vCPUs (Intel Xeon).", "pydefect, finite-size charge corrections, 16 runs: 2 to 3 s each on 4 vCPUs (AMD EPYC), summing to 34 s.", "Its runs, timed or not, include those on the perfect crystal, and the semilocal search for the defect's structures."]}}